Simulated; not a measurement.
{"formula": "Sr4LaMg5", "space_group": "P4/mmm", "property": "plasma frequency and Fermi velocity", "method": {"name": "r²SCAN", "program": "The DFT code and BoltzTraP2 26.3.1", "known_error": "In our tests on 28 metals, its plasma frequencies missed the measured ones by 13% in the median and were mostly too high, most of all in the magnets Fe and FeSn, at 1.7 and 2.6 times the measured."}, "notes": ["BoltzTraP2 interpolated the bands from 429 irreducible k-points. The sums over the Fermi surface are at 300 K, without spin–orbit coupling. The plasma frequency is Drude's, unscreened. All electrons are taken to have one mean free path λ, which isn't calculated. Correlations that make electrons heavier are left out.", "These are the figures of the magnetic order that is given, and can change much with that order."], "caution": "The crystal's structure or ground state is in some doubt; see the notes after the results.", "structure": {"cell": {"a": 4.12, "c": 21.119}, "sites": [["Sr", "2g", 0, 0, 0.1934], ["Sr", "2g", 0, 0, 0.3974], ["La", "1a", 0, 0, 0], ["Mg", "1d", 0.5, 0.5, 0.5], ["Mg", "2h", 0.5, 0.5, 0.0893], ["Mg", "2h", 0.5, 0.5, 0.2964]], "relaxed_in": "r²SCAN", "starting_structure": "a calculated one from the Alexandria database"}, "values": {"plasma_frequency_eV": 3.19, "rms_fermi_velocity_1e5_m_per_s": 3.94, "resistivity_times_mean_free_path_1e-16_ohm_m2": 21.4, "lowest_plasma_frequency_eV": 2.47, "highest_plasma_frequency_eV": 3.5, "resistivity_times_mean_free_path_along_best_axis_1e-16_ohm_m2": 18.8, "resistivity_times_mean_free_path_along_worst_axis_1e-16_ohm_m2": 29.6, "spin_polarisation_of_current_percent": -2}, "ground_state": {"method": "r²SCAN", "program": "dft", "energy_above_hull_meV_per_atom": 38, "magnetic_order": "ferromagnetic", "kind_of_order_is_decided_in_this_method": false}, "notes_on_the_results": {"notes": ["The plasma frequency is 3.50 eV in the ab plane and 2.47 along c, with a root mean square of 3.19.", "The resistivity times λ is 18.8 × 10⁻¹⁶ Ω m² in the ab plane and 29.6 along c, with a harmonic mean of 21.4.", "The mean plasma frequency is 2.23 eV for the majority spin and 2.28 eV for the minority spin, which add in squares. In these sums the two spins have 0.44 and 0.46 states per eV and atom, with root-mean-square velocities of 3.92 and 3.96 × 10⁵ m/s. With one relaxation time, the current's spin polarisation is 2%, in favour of the minority spin.", "The remaining notes are on the crystal's structure and ground state.", "The magnetic order is undecided, since the lowest states are too close to rank with confidence. DFT often gives a metal weak moments that the real one lacks, so this one's may not be real."]}, "run_times": {"this_property": ["r²SCAN single point with band energies, 7 runs (10 atoms, 288 k-points, spin-polarised): from 21 s (bands at 40 k-points) to 70 s (bands at 320 k-points) on 16 vCPUs (AMD EPYC), summing to 5.1 min.", "BoltzTraP2, band interpolation and Boltzmann transport, 4 runs (10 atoms, 19 bands): from 5 s (40 irreducible k-points) to 8 s (429 irreducible k-points) on 4 vCPUs (Intel Xeon), summing to 24 s.", "Together these used 83 vCPU-minutes."]}}